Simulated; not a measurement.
{"property": "adsorption energy", "adsorbate": "EtCOOH", "adsorbate_name": "propionic acid", "adsorbate_formula": "C3H6O2", "surface": "bare RuAl(110)", "series": ["Adsorption of the carboxylic acids, RCOOH, on bare RuAl(110), changing the group R", "Adsorption of ethyl compounds, EtX, on bare RuAl(110), changing the head group X", "Adsorption of EtCOOH on bare silicides and aluminides, changing the compound"], "definition": "The energy of the slab with one adsorbate, less those of the relaxed clean slab and the free adsorbate, so that a negative one means binding. It has no zero-point, thermal or spin–orbit term.", "method": "Plane-wave PAW DFT, with a dipole correction and Gaussian smearing of 0.2 eV, extrapolated to none. r²SCAN+rVV10 relaxed the slabs at a cutoff of 570 eV with a shifted 2×2 mesh, and their energies are single points with a Γ-centred 3×3 mesh. rev-vdW-DF2 and vdW-DF2 each relaxed the lowest structure and its references again, with no search of its own (so a looser form may be lower in it) and with the slab scaled to its own lattice, at 510 eV (570 for vdW-DF2). The free adsorbate is in a box, at Γ with 0.01 eV of smearing, relaxed from a conformer that the learned potential OrbMol chose. The DFT code's cutoffs are the middle of a smooth edge, and its single points have its search for lower electronic states. The slab's runs have no spin, though r²SCAN+rVV10 would lower the clean one's free energy at this smearing by 0.04 eV by making it magnetic, which is probably an artefact.", "slab": "The slab was cut from the bulk crystal, with 4 atomic layers. The lowest 2 are held at the bulk's places. Its cell has 32 Ru and 32 Al, and one adsorbate on one side, which is 1.00 per nm².", "search": "The learned potential PET-MAD with D3 and another learned potential proposed poses from 240 starts and 48 further moves. DFT took a few steps in 10 trials, and went on to relax 4. The search was for the whole molecule, and didn't look for its reactions, whose products may lie much lower. Starts were put in contact, so a barrier may lie between the gas and a structure here.", "known_errors": "Against 16 measured energies of NH₃ and small organic molecules on Cu, Ag, Au and Pt, r²SCAN+rVV10 failed our check. It missed them by 0.22 eV on average (31% of their mean), always binding too strongly, and changes between like cases by 0.22 eV (42%). The other methods' errors in the energies were 11% in rev-vdW-DF2, 34% in vdW-DF2 and 55% in RPBE (4 cases). Against the RPA on its own structures, on Cu, Ru, Mo and TiN, r²SCAN+rVV10 bound molecules more strongly by 0.42 eV on average (44%, in 38 cases), and atoms and radicals by 0.45 eV (12%, in 17). rev-vdW-DF2 did so by 21% and 13%. In 70 random cases, two searches that were at least as thorough as this one differed by over 0.05 eV in five (by up to 1.2 eV, or about 50%), and in a sixth only one of them found a minimum with the molecule whole. So a lower structure is missed in a few per cent or more. In 25 cases, 1.3 to 2 times the area moved the energy by 0.02 eV on average (1%), and 0.19 at most. On ten metallic faces two more held layers moved CO's and O's energies by 0.06 eV on average (2%), and by 0.13 at most.", "adsorption_energy_eV": {"r²SCAN+rVV10": -1.11, "rev-vdW-DF2": -0.94, "vdW-DF2": -0.34}, "agreement": "The 3 functionals agree on the sign. They span 0.77 eV, or 69% of r²SCAN+rVV10's value.", "log10_of_the_desorption_rate_per_s": {"about": "Only an estimate, which takes the binding energy for the barrier. Its prefactor of 1e16 per second is assumed, and could be off by two or three powers of ten. Each 0.1 eV of error in the energy is about another, and r²SCAN+rVV10 mostly binds too strongly, so the true rate is probably higher, and may lie outside the range. A reaction may come first.", "150 °C": {"r²SCAN+rVV10": 3, "range_over_the_functionals": [3, 12]}, "300 °C": {"r²SCAN+rVV10": 6, "range_over_the_functionals": [6, 13]}}, "in_r²SCAN+rVV10": {"geometry": {"about": "A bond here is a distance within 0.4 Å of the sum of two covalent radii, or 0.3 Å with H.", "binding": "1 of its C is bonded to 1 Ru of the surface; 1 of its O is bonded to 1 Al and 1 Ru of the surface; 1 of its O is bonded to 1 Ru of the surface.", "bonds_to_the_surface": {"adsorbate C (which had bonds to 1 C and 2 O) to surface Ru": {"ang": [2.07], "bond_index_ICOBI": [0.62]}, "adsorbate O (which had bonds to 1 C) to surface Al": {"ang": [1.93], "bond_index_ICOBI": [0.44]}, "adsorbate O (which had bonds to 1 C) to surface Ru": {"ang": [2.22], "bond_index_ICOBI": [0.23]}, "adsorbate O (which had bonds to 1 C and 1 H) to surface Ru": {"ang": [2.22], "bond_index_ICOBI": [0.21]}}, "height_of_its_lowest_O_over_the_outermost_Al_and_Ru_ang": 1.59, "its_most_changed_bonds_free_and_adsorbed_ang": {"C–O": [[1.204, 1.362], [1.356, 1.448]]}, "largest_move_in_the_slab_but_for_H_ang": {"Ru": 0.13}, "shortest_distance_to_its_periodic_images_ang": 7.24}, "parts_of_the_energy_eV": {"straining_the_slab": 0.19, "straining_the_adsorbate": 2.62, "joining_the_two_in_those_shapes": -3.92}, "rVV10's_term_within_the_whole_eV": -0.44, "bader_charges_e": {"net_on_the_adsorbate's_atoms": -0.83, "at_its_closest_bonds_before_and_after": {"adsorbate C (which had bonds to 1 C and 2 O)": [1.63, 0.89], "surface Al": [1.72, 2.02], "adsorbate O (which had bonds to 1 C)": [-1.23, -1.3], "adsorbate O (which had bonds to 1 C and 1 H)": [-1.15, -1.12]}}, "dipole_of_the_free_adsorbate_debye": 1.65, "work_function_clean_and_covered_eV": [4.82, 4.02], "d_band_centre_of_the_clean_site_from_the_fermi_level_eV": {"Ru": -0.92}, "other_relaxed_structures": [{"binding": "1 of its O is bonded to 1 Ru of the surface.", "closest_bonds": ["adsorbate O (which had bonds to 1 C) to surface Ru, 2.18 Å"], "energy_from_the_same_zero_eV": -1.09}, {"binding": "1 of its C is bonded to 1 Ru of the surface; 1 of its O is bonded to 2 Al and 1 Ru of the surface; 1 of its H is bonded to 1 Ru of the surface.", "closest_bonds": ["adsorbate C (which had bonds to 1 C and 2 O) to surface Ru, 2.10 Å", "adsorbate O (which had bonds to 1 C) to surface Ru, 2.19 Å"], "energy_from_the_same_zero_eV": -0.99}], "structure": {"about": "In Å, from the slab's nearest atom, with z along the outward normal.", "cell_ang": [[11.907, 0.0, 0.0], [-5.954, 8.42, 0.0], [0.0, 0.0, 27.0]], "adsorbate": ["C -2.88 -2.02 3.28", "C -1.41 -2.41 3.21", "C -0.70 -2.00 1.94", "O -0.92 -0.72 1.53", "O 0.71 -2.28 2.06", "H -3.30 -2.31 4.24", "H -3.00 -0.94 3.17", "H -3.46 -2.51 2.49", "H -0.87 -1.94 4.05", "H -1.29 -3.49 3.32", "H 1.12 -1.64 2.67"], "nearest_atoms_of_the_slab": ["Al 0.00 0.00 0.00", "Ru -1.43 -2.28 0.03", "Ru 1.47 -2.23 -0.02", "Al -3.01 -0.08 -0.12", "Ru -4.44 -2.19 -0.06", "Al -0.01 -4.38 -0.12", "Al -2.97 -4.31 -0.08", "Ru -1.52 2.09 -0.10", "Al 2.96 -0.12 -0.06", "Al 2.95 -4.27 -0.07", "Ru -1.49 -0.12 -2.10"]}}, "as_the_other_functionals_relaxed_it": {"rev-vdW-DF2": {"lattice_longer_by_percent": 0.5, "bond_from_its_C_to_Ru_ang": 2.08}, "vdW-DF2": {"lattice_longer_by_percent": 2.7, "bond_from_its_C_to_Ru_ang": 2.14}}, "orbital_levels_from_the_vacuum_eV": {"about": "An empty level within 1.2 eV of the vacuum is left out.", "r²SCAN+rVV10": {"free_adsorbate": {"highest_filled": -6.78}}}, "runs_below": "They are those on the slab with its adsorbate, and any that ran out of memory. The references' had like inputs, and are left out with their warnings. The first steps were stopped after six on purpose, which the DFT code can call a failure.", "run_times": ["relaxations with a learned potential, and not DFT (75 atoms): 31 s on one shared H100.", "search for poses with the learned potential PET-MAD-S 1.6.0 and D3 (75 atoms): 453 s on 16 vCPUs (Intel Xeon).", "r²SCAN+rVV10 first steps from several poses in the DFT code, 3 runs (75 atoms): 281 to 532 s each on 8 vCPUs (AMD EPYC).", "r²SCAN+rVV10 relaxation, 3 runs (75 atoms): 80 to 316 s each on 8 vCPUs (AMD EPYC, Intel Xeon).", "r²SCAN+rVV10 single point, 3 runs (75 atoms): 388 to 476 s each on 8 vCPUs (AMD EPYC, Intel Xeon).", "rev-vdW-DF2 relaxation (75 atoms): 195 s on 8 vCPUs (Intel Xeon).", "rev-vdW-DF2 single point (75 atoms): 79 s on 8 vCPUs (AMD EPYC).", "vdW-DF2 relaxation (75 atoms): 305 s on 8 vCPUs (AMD EPYC).", "vdW-DF2 single point (75 atoms): 137 s on 8 vCPUs (Intel Xeon)."]}